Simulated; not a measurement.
{"formula": "Cs2RbInP2", "space_group": "Ibam", "property": "point defect", "of": {"defect": "Cs vacancy"}, "method": {"name": "HSE06 supercell at one k-point, with the atoms held where r²SCAN+rVV10 left them after a search in PBEsol, and corrected for its size", "program": "VASP 6.6.1, with our DFT code for the band gap and the permittivities, and pydefect 0.10.1 for the correction", "known_error": "This sort of defect wasn't checked systematically, but donors' levels deeper than 0.1 eV were 0.3 eV from measured ones on average, and anion vacancies' 0.5 eV; it binds localised holes less deeply than our study in r²SCAN, by up to 2 eV in the widest gaps."}, "notes": ["Charges from +1 to −1 were calculated, in a supercell of 48 atoms whose images lie 10.4 Å apart. There, at one mean-value k-point, away from Γ, VASP relaxed five defect structures with PBEsol, and then, with r²SCAN+rVV10, the best at each charge that the defect held. A relaxation stops, often at its first step in the second functional, once it is predicted to gain under 4 meV more in the first or 8 meV in the second, and that gain is counted. One that runs out of steps may have up to 50 meV left. The size correction (after Kumagai and Oba) uses a static permittivity of 9.5 to 14.1 by axis.", "The remaining notes are on the crystal's structure and ground state.", "The gap in r²SCAN+rVV10 is typically 20 to 30% too narrow, by our tests."], "caution": "Some of these results are doubtful; see the notes after them.", "structure": {"cell": {"a": 7.793, "b": 15.658, "c": 6.931}, "sites": [["Cs", "8j", 0.2345, 0.3218, 0], ["Rb", "4a", 0, 0, 0.25], ["In", "4b", 0.5, 0, 0.25], ["P", "8j", 0.1808, 0.5909, 0]], "relaxed_in": "r²SCAN+rVV10", "starting_structure": "a calculated one from the Alexandria database"}, "values": {"host_band_gap_eV": 1.55, "stable_charges": [0, -1], "further_charges_may_be_stable": true, "transition_levels": [{"charges": "0/-1", "above_valence_band_eV": null, "below_conduction_band_eV": null}]}, "ground_state": {"method": "r²SCAN+rVV10", "program": "our DFT code", "energy_above_hull_meV_per_atom": 0, "magnetic_order": "none"}, "notes_on_the_results": {"notes": ["VASP then ran HSE06 on three of the defect's structures and on the perfect cell, with the atoms held. Those are the states that were stable in r²SCAN or might become so, and the hybrid hasn't tested any other charge. The valence-band top is the perfect cell's highest level, moved by r²SCAN's step from its k-point to the true top, and the gap of 1.6 eV is HSE06's by our DFT code.", "As the Fermi level rises through the gap, the defect's charge goes from 0 to −1. (0/−1) isn't settled: at a charge of 0, the study in r²SCAN, with self-interaction taken out, traps its hole, and the hybrid binds it less than that study does, and by under 0.6 eV if at all, on a structure from that study. It isn't known whether the defect can turn positive.", "Counting from the valence-band top, the study from r²SCAN+rVV10's energies, in the same gap, has (0/−1) at 0.35 eV. That study's energy at a charge of 0 isn't plain r²SCAN's, whose self-interaction tends to spread a carrier. The trapped hole's energy is taken from its orbital, as calculated in the same structure without that carrier.", "At a charge of −1, its 5 nearest P (at first 3.51 to 4.23 Å away) move about 0.05 Å outwards, its 2 nearest In (at first 3.76 Å away) move about 0.1 Å inwards, its 2 nearest Rb (at first 3.88 Å away) move about 0.2 Å inwards, and its 2 nearest Cs (at first 4.14 Å away) move about 0.35 Å inwards.", "With self-interaction taken out, the study in r²SCAN traps a hole 0.35 eV from the valence-band top, at a charge of 0. Methods can differ by half an eV or more on such a carrier, even on one structure.", "These further numbers aren't settled. A state at a charge of 0 isn't counted, since a carrier is bound less than in r²SCAN with its self-interaction taken out. If it is counted, then by HSE06's own states, at 0 and −1, (0/−1) lies 0.19 eV above the valence-band top. The energy of so spread a hole depends on the cell. At its one k-point, the perfect crystal's highest filled level lies 0.18 eV below the valence-band top, and the hole gains up to 0.08 eV by exchange with itself.", "No starting structure put a second hole into the first one's distortion, so a state with two may lie lower than any here, which would deepen its level or add one.", "The study in r²SCAN has these doubts, which the hybrid hasn't tested. With the Fermi level at the valence-band top, Rb on Cs's site and a distant vacancy of Rb together cost 0.5 eV less, so there this vacancy may turn into such a pair."]}, "run_times": {"this_property": ["Our DFT code, r²SCAN single point, 2 runs (12 atoms): 11 s (24 k-points) and 16 s (96 k-points) on 4 vCPUs (Intel Xeon).", "Our DFT code, r²SCAN single point with band energies, 3 runs (12 atoms): from 14 s (48 k-points, bands at 4 k-points) to 22 s (24 k-points, bands at 30 k-points) on 4 vCPUs (Intel Xeon), summing to 52 s.", "Our DFT code, HSE06 single point with band energies (12 atoms, 32 k-points, bands at 2 k-points): 1.7 min on 16 vCPUs (AMD EPYC).", "Our DFT code, r²SCAN DFPT Γ-point phonons, permittivity and Born charges with their ground state (12 atoms, 48 k-points, further k-points of its own for the field's response): 43 s on 16 vCPUs (AMD EPYC).", "pydefect, finite-size charge corrections, 13 runs: 2 to 5 s each on 4 vCPUs, summing to 38 s.", "Its runs, timed or not, include those on the perfect crystal, and the semilocal search for the defect's structures."]}}